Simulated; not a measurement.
{"formula": "Na2P2S6", "space_group": "P2_1/m", "property": "band gap", "method": {"name": "HSE06, without phonons or spin–orbit coupling, but for the values that name the coupling", "program": "dft", "known_error": "In our tests on 150 semiconductors to which it gave 1 to 4 eV, HSE06 missed the measured gap by 0.3 eV on average, and was up to about 1 eV too narrow in ionic ones."}, "notes": ["Coordinates of k are in the reciprocal axes of the conventional cell."], "values": {"band_gap_eV": 3.15, "gap_type": "indirect", "valence_top_at": "zone-boundary point k = (0, 0, 0.5)", "conduction_bottom_at": "zone-boundary point k = (0.5, 0, −0.5)", "least_direct_gap_eV": 3.2, "least_direct_gap_at": "Γ", "band_gap_with_spin_orbit_eV": 3.14}, "structure": {"cell": {"a": 6.742, "b": 7.89, "c": 9.062, "beta": 91.44}, "sites": [["Na", "4f", 0.1949, 0.0155, 0.3011], ["P", "2e", 0.7155, 0.25, 0.3754], ["P", "2e", 0.8344, 0.25, 0.0688], ["S", "2e", 0.1277, 0.25, 0.0571], ["S", "2e", 0.4578, 0.25, 0.4754], ["S", "2e", 0.6695, 0.25, 0.8871], ["S", "2e", 0.9554, 0.25, 0.5095], ["S", "4f", 0.2639, 0.5529, 0.7836]], "relaxed_in": "r²SCAN", "starting_structure": "a calculated one from the Materials Project"}, "ground_state": {"method": "r²SCAN", "program": "dft", "energy_above_hull_meV_per_atom": 0, "band_gap_eV": 2.39, "magnetic_order": "none"}, "notes_on_the_results": {"notes": ["The gap with spin–orbit coupling is HSE06's, less the 0.01 eV that the coupling takes from the gap in r²SCAN on this structure."]}, "run_times": {"this_property": ["HSE06 single point with band energies (20 atoms, 24 k-points, bands at 7 k-points): 29 s on 32 vCPUs (AMD EPYC).", "r²SCAN+SOC single point with band energies (20 atoms, 24 k-points, with a search for the band edges over many further k-points): 27 s on 16 vCPUs (AMD EPYC).", "Together these used 23 vCPU-minutes.", "Of these, the runs added for a study of the band edges with spin–orbit coupling (methods run: r²SCAN+SOC) used 7.2 vCPU-minutes.", "A calculation may also rest on runs that weren't added for it."]}}